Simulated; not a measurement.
{"formula": "Sc2InIrO8", "space_group": "Cmmm", "property": "magnetic moments under pressure", "method": {"name": "r²SCAN, from cells of slightly less and more volume with the shape and atoms relaxed, at 0 K", "program": "dft", "known_error": "In our tests of r²SCAN on three strongly magnetic metals, the net moment's fall with pressure was within 12% of the measured one in two of them, but three times too small in YFe₂, and in 29 crystals whose d ln m/d ln V was 1 or more, another meta-GGA found no magnetic order in half, and typically differed by a factor of two in the rest."}, "notes": ["The values leave out spin–orbit coupling.", "The remaining notes are on the crystal's structure and ground state.", "Without a U, r²SCAN can turn an insulating oxide or halide with moments into a metal.", "The magnetic orders were compared without spin–orbit coupling, which is strong on Ir, and can change which is lowest.", "r²SCAN can give a metal moments that are too large, or that the real one lacks, and can choose the wrong order."], "caution": "Some of these results are doubtful; see the notes after them.", "structure": {"cell": {"a": 6.609, "b": 6.791, "c": 6.448}, "sites": [["Sc", "4k", 0, 0, 0.2452], ["In", "2b", 0.5, 0, 0], ["Ir", "2c", 0.5, 0, 0.5], ["O", "4g", 0.1928, 0, 0], ["O", "4h", 0.2137, 0, 0.5], ["O", "8n", 0, 0.3088, 0.2858]], "relaxed_in": "r²SCAN", "starting_structure": "a calculated one from the Alexandria database"}, "values": {"log_moment_slope_with_log_volume": null, "hydrostatic_bulk_modulus_GPa": 176}, "ground_state": {"method": "r²SCAN", "program": "dft", "energy_above_hull_meV_per_atom": 93, "magnetic_order": "ferromagnetic", "kind_of_order_is_decided_in_this_method": false}, "notes_on_the_results": {"notes": ["With 2% less and more volume (steps of 0.02 in ln V), and the shape and atoms relaxed, in the same magnetic order, the pressure changes by +3.70 and −3.35 GPa, which is a bulk modulus of 176 GPa. Each 1% of volume changes a by 0.33%, b by 0.44% and c by 0.22%.", "The integral of the spin density's size, which is 0.18 μB per atom, changes by −0.70% when squeezed and by +1.33% when stretched. Those make no single slope, as where the spin state changes. The squeezed side alone gives a d ln m/d ln V of 0.35 and the stretched side 0.66, and neither counts as a result.", "The remaining notes are on the crystal's structure and ground state.", "The magnetic order is undecided, since the lowest states are too close to rank with confidence.", "Spin–orbit coupling takes the ground state's density of states at the Fermi level from 0.16 to 0.22 per eV per atom."]}, "run_times": {"this_property": ["r²SCAN relaxation in a fixed cell, 6 runs (12 atoms, 640 k-points, spin-polarised): from 25 s (2 steps) to 57 s (5 steps) on 16 vCPUs, summing to 3.4 min."]}}